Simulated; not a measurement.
{"formula": "ZrSnS3", "space_group": "Pnma", "property": "pair of antisites", "of": {"defect": "Sn and Zr on each other's sites", "charge": 0}, "method": {"name": "r²SCAN+rVV10 supercell, relaxed in a fixed cell", "program": "dft", "known_error": "It wasn't checked against measurement; in our tests larger cells changed it by up to 0.52 eV, and may change it by more where the two atoms aren't neighbours or leave their sites."}, "notes": ["Two nearby atoms of unlike elements, from among Sn and Zr, were exchanged in a supercell of 60 atoms that repeats every 10.0 Å, and all atoms were relaxed in the fixed cell.", "Only the neutral defect was calculated, though in a crystal with a gap a charged one may cost less.", "The values leave out spin–orbit coupling.", "The remaining notes are on the crystal's structure and ground state.", "The gap in r²SCAN+rVV10 is typically 20 to 30% too narrow, by our tests."], "structure": {"cell": {"a": 9.303, "b": 3.728, "c": 13.83}, "sites": [["Zr", "4c", 0.1622, 0.25, 0.0484], ["Sn", "4c", 0.0445, 0.25, 0.6715], ["S", "4c", 0.0113, 0.25, 0.8921], ["S", "4c", 0.1702, 0.25, 0.4928], ["S", "4c", 0.2719, 0.25, 0.2167]], "relaxed_in": "r²SCAN+rVV10", "starting_structure": "a measured one from the Crystallography Open Database"}, "values": {"energy_to_exchange_two_nearby_atoms_eV": 2.17}, "ground_state": {"method": "r²SCAN+rVV10", "program": "dft", "energy_above_hull_meV_per_atom": 0, "magnetic_order": "none"}, "notes_on_the_results": {"notes": ["The pair is Sn–Zr (3.72 Å), whose exchange takes 2.17 eV.", "The mean distance to the atoms that were nearest to each site goes from 2.65 to 2.47 Å with Zr on Sn's site (3 S, which end at 2.39 to 2.56 Å) and from 2.57 to 2.72 Å with Sn on Zr's site (6 S). The distances that shorten by 0.4 Å or more, to under 3.6 Å, are 2 S–Zr from 3.55 to 2.68 Å and 1 S–S from 3.73 to 3.29 Å. In all, 1 Zr and 2 S move by 0.7 to 1.0 Å.", "The crystal's gap in r²SCAN+rVV10 is 1.13 eV, and the swap leaves 2.0 electrons in it, about 0.4 eV above the valence band.", "A learned potential (PET-OMat) gave DFT its first guess. It also pushed the atoms around this pair to look for other minima, and the lowest that it reached in that way led DFT to the same energy as another starting structure."]}, "run_times": {"this_property": ["The learned potential PET-OMat, relaxations of a supercell with an antisite pair (60 atoms, 1 defect position): 45 s on 16 vCPUs (AMD EPYC).", "r²SCAN+rVV10 relaxation in a fixed cell, 3 runs (60 atoms, 4 k-points): from 25 s (6 steps) to 40 s (11 steps) on 16 vCPUs (AMD EPYC), summing to 93 s.", "r²SCAN+rVV10 single point, 5 runs (60 atoms): from 26 s to 37 s (both of those: 4 k-points, spin-polarised) on 16 vCPUs, summing to 2.6 min.", "r²SCAN+rVV10 single point, 2 runs (20 atoms): 6 s (12 k-points) and 11 s (36 k-points) on 4 vCPUs (AMD EPYC).", "Together these used 80 vCPU-minutes.", "Its runs, timed or not, include those on the perfect crystal."]}}